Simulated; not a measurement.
{"formula": "TiGeSi", "space_group": "Cmcm", "property": "relaxed structure and formation energy", "method": {"name": "r²SCAN", "program": "dft", "known_error": "On alloys and other crystals with few anions or none in our tests, it missed measured formation enthalpies by 0.05 eV per atom and volumes by 1.5% on average. Its competing phases and elements may have used one too. Put on one zero, their energies agreed within 0.13 meV per atom in nine of ten, but about one magnetic run in fifty ended in another state."}, "notes": ["A learned potential took the relaxation's first steps, and DFT finished it. No distortion of lower symmetry was looked for, except any that an order of spins or orbitals brings, so the crystal may be unstable against one.", "The hull is built from a list of measured and predicted phases of these elements, in the same method. Most of those were relaxed by a learned potential and then loosely by DFT, which in a few left the potential's cell as it was.", "In our tests the cohesive energies of 22 transition metals missed by 0.4 eV per atom on average, and a compound carries its elements' errors in proportion.", "The states at the Fermi level are averaged over about 0.1 eV.", "The formation energy is relative to ω-Ti (lower in r²SCAN than its usual form), diamond Ge and diamond Si.", "Our list of phases has no other structure of this formula, so none was compared."], "structure": {"cell": {"a": 3.575, "b": 14.085, "c": 3.608}, "sites": [["Ti", "4c", 0, 0.1088, 0.25], ["Ge", "4c", 0, 0.4366, 0.25], ["Si", "4c", 0, 0.7499, 0.25]], "relaxed_in": "r²SCAN", "before_relaxation": {"source": "a calculated one from the Alexandria database", "space_group": "Cmcm", "cell": {"a": 3.603, "b": 14.063, "c": 3.633}, "sites": [["Ti", "4c", 0, 0.1083, 0.25], ["Ge", "4c", 0, 0.4351, 0.25], ["Si", "4c", 0, 0.7501, 0.25]]}}, "values": {"formation_energy_eV_per_atom": -0.475, "energy_above_hull_meV_per_atom": 56, "cohesive_energy_eV_per_atom": 4.89, "band_gap_eV": 0.0, "states_at_fermi_level_per_eV_per_atom": 0.23, "unenhanced_sommerfeld_coefficient_mJ_per_K2_per_mol_of_atoms": 0.54, "density_g_per_cm3": 5.43, "volume_Å3_per_atom": 15.14, "magnetic_order": "none", "dimensions_of_bonding": 3, "is_polar": false, "nearest_neighbours_Å": {"Ge–Ge": 2.54, "Si–Si": 2.54, "Ti–Ge": 2.62}, "neighbours": {"Ti": "6 Ge (4 at 2.62 and 2 at 3.01 Å) and 4 Si (2 at 2.67 and 2 at 2.69 Å)", "Ge": "2 Ge at 2.54 Å, 6 Ti (4 at 2.62 and 2 at 3.01 Å) and 4 Si (2 at 3.18 and 2 at 3.19 Å)", "Si": "4 Si at 2.54 Å, 4 Ti (2 at 2.67 and 2 at 2.69 Å) and 4 Ge (2 at 3.18 and 2 at 3.19 Å)"}, "shortest_distances_of_other_pairs_Å": {"Ti–Ti": 3.56}, "lowest_mixture_of_other_formulas": [{"formula": "TiSi", "space_group": "Pnma", "share_of_atoms": 0.667, "formation_energy_eV_per_atom": -0.796, "structure_is_from": "the Materials Project"}, {"formula": "Ge", "share_of_atoms": 0.333}], "energy_above_that_mixture_meV_per_atom": 56}, "notes_on_the_results": {"notes": ["The relaxed crystal is itself among the listed phases, one from Alexandria.", "No lower state came from starting with parallel spins.", "Its electrons could fill whole bands, but these overlap the next by at least 1.22 eV."]}, "run_times": {"relaxation_and_ground_state": ["The learned potential PET-MAD, first guess at the structure, which DFT may not use (6 atoms): 13 s on 4 vCPUs (Intel Xeon).", "r²SCAN single point, 5 runs (6 atoms): from 5 s (384 k-points, light settings) to 11 s (384 k-points, spin-polarised, light settings) on 4 vCPUs (AMD EPYC), summing to 36 s.", "r²SCAN relaxation (6 atoms, 540 k-points, 6 steps): 8 s on 16 vCPUs (AMD EPYC).", "r²SCAN single point with band energies (6 atoms, 540 k-points, bands at 369 k-points): 6 s on 16 vCPUs (AMD EPYC).", "Together these used 7.0 vCPU-minutes."]}}